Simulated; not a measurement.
{"formula": "KTl2ReCl8", "space_group": "P2/m", "property": "relaxed structure and formation energy", "method": {"name": "r²SCAN+rVV10", "program": "our DFT code"}, "notes": ["A learned potential took the relaxation's first steps, and DFT finished it. No distortion of lower symmetry was looked for, except any that an order of spins or orbitals brings, so the crystal may be unstable against one.", "The values with spin–orbit coupling rest on a further run, with no atom moved and the spins started along c. All the others leave it out. In our tests on six compounds, our DFT code and VASP differed by 0.01 eV per atom on average in the coupling's effect on the formation energy.", "The hull is built from a list of measured and predicted phases of these elements, in the same method. Most of those were relaxed by a learned potential and then loosely by DFT, which in a few left the potential's cell as it was.", "In our tests the cohesive energies of 22 transition metals missed by 0.4 eV per atom on average, and a compound carries its elements' errors in proportion.", "Without spin–orbit coupling, which lowers free atoms of Tl, Pb, Bi and Po, the cohesive energy is too high.", "The states at the Fermi level are averaged over about 0.1 eV.", "A label such as Cl1 counts that element's sites, in the structure's order.", "The formation energy is relative to bcc K, hcp Tl, hcp Re and Cl₂ molecules.", "Our list of phases has no other structure of this formula, so none was compared.", "Without a U, r²SCAN+rVV10 can turn an insulating oxide or halide with moments into a metal.", "The magnetic orders were compared without spin–orbit coupling, which is strong on Re, and can change which is lowest.", "r²SCAN+rVV10 can give a metal moments that are too large, or that the real one lacks, and can choose the wrong order."], "structure": {"cell": {"a": 5.746, "b": 8.925, "c": 7.363, "beta": 114.29}, "sites": [["K", "1a", 0, 0, 0], ["Tl", "2k", 0, 0.2427, 0.5], ["Re", "1b", 0, 0.5, 0], ["Cl", "2m", 0.3076, 0, 0.728], ["Cl", "2n", 0.233, 0.5, 0.8096], ["Cl", "4o", 0.2617, 0.3127, 0.2101]], "relaxed_in": "r²SCAN+rVV10", "before_relaxation": {"source": "a calculated one from the Alexandria database", "space_group": "P2/m", "cell": {"a": 6.143, "b": 9.005, "c": 7.725, "beta": 111.25}, "sites": [["K", "1a", 0, 0, 0], ["Tl", "2k", 0, 0.2425, 0.5], ["Re", "1b", 0, 0.5, 0], ["Cl", "2m", 0.2682, 0, 0.723], ["Cl", "2n", 0.2326, 0.5, 0.8216], ["Cl", "4o", 0.2357, 0.3151, 0.196]]}}, "values": {"formation_energy_eV_per_atom": -1.208, "energy_above_hull_meV_per_atom": 106, "cohesive_energy_eV_per_atom": 3.22, "band_gap_eV": 0.0, "states_at_fermi_level_per_eV_per_atom": 0.21, "unenhanced_sommerfeld_coefficient_mJ_per_K2_per_mol_of_atoms": 0.5, "density_g_per_cm3": 4.43, "volume_Å3_per_atom": 28.68, "magnetic_order": "ferromagnetic", "kind_of_order_is_decided_in_this_method": true, "net_moment_μB_per_formula_unit": 2.0, "formation_energy_with_spin_orbit_eV_per_atom": -1.178, "band_gap_with_spin_orbit_eV": 0.0, "states_at_fermi_level_with_spin_orbit_per_eV_per_atom": 0.18, "dimensions_of_bonding": 3, "is_polar": false, "nearest_neighbours_Å": {"Re–Cl": 2.3, "Tl–Cl": 2.86, "K–Cl": 3.17}, "neighbours": {"K": "8 Cl (2 at 3.17, 4 at 3.24 and 2 at 3.65 Å)", "Tl": "6 Cl (2 at 2.86, 2 at 3.12 and 2 at 3.14 Å)", "Re": "6 Cl (2 at 2.30 and 4 at 2.35 Å) [ReCl₆ octahedron]", "Cl1": "2 Tl at 2.86 Å (98° apart) and 2 K at 3.17 and 3.65 Å", "Cl2": "1 Re at 2.30 Å and 2 Tl at 3.12 Å", "Cl3": "1 Re at 2.35 Å, 1 Tl at 3.14 Å and 1 K at 3.24 Å"}, "lowest_mixture_of_other_formulas": [{"formula": "Tl2ReCl6", "space_group": "Fm-3m", "share_of_atoms": 0.562, "formation_energy_eV_per_atom": -1.159, "structure_is_from": "Alexandria"}, {"formula": "KTlCl4", "space_group": "I4_1/a", "share_of_atoms": 0.25, "formation_energy_eV_per_atom": -1.424, "structure_is_from": "the Materials Project"}, {"formula": "K2ReCl6", "space_group": "Fm-3m", "share_of_atoms": 0.188, "formation_energy_eV_per_atom": -1.634, "structure_is_from": "the Materials Project"}], "energy_above_that_mixture_meV_per_atom": 106}, "notes_on_the_results": {"notes": ["Through its 6 Cl, Tl shares edges with 2 Tl and 2 Re. Through its 6 Cl, Re shares edges with 4 Tl. That count leaves out K.", "The crystal's strongest bonds, judged by their lengths, formed layers before its relaxation, and now form a three-dimensional network. A bond that joins them, K–Cl, has shortened from 4.22 to 3.65 Å.", "Its Fermi level lies about 0.5 eV below a gap of about 0.4 eV, with 1 hole between them for every 12 atoms."], "on_the_method": {"known_error": "On compounds with a large volume per atom in our tests, it missed measured formation enthalpies by 0.06 eV per atom and volumes by 1.7% on average. Its competing phases and elements may have used any of our builds. Put on one zero, their energies agreed within 0.13 meV per atom in nine of ten, but about one magnetic run in fifty ended in another state."}}, "run_times": {"relaxation_and_ground_state": ["The learned potential PET-MAD, first guess at the structure, which DFT may not use (12 atoms): 11 s on 4 vCPUs (AMD EPYC).", "Our DFT code, r²SCAN+rVV10 single point, 2 runs (12 atoms): 11 s (60 k-points, light settings) and 32 s (24 k-points, spin-polarised) on 4 vCPUs (Intel Xeon).", "Our DFT code, r²SCAN+rVV10 single point, 22 runs (spin-polarised, light settings): from 5 s (12 atoms, 48 k-points) to 35 s (48 atoms, 20 k-points) on 16 vCPUs, summing to 4.3 min.", "Our DFT code, r²SCAN+rVV10 relaxation, 5 runs (spin-polarised): from 18 s (12 atoms, 280 k-points, 2 steps) to 3.6 min (48 atoms, 70 k-points, 5 steps) on 16 vCPUs, summing to 6.4 min.", "Our DFT code, r²SCAN+rVV10 single point with band energies, 3 runs (12 atoms, 280 k-points, spin-polarised): from 28 s (bands at 11 k-points) to 44 s (bands at 226 k-points) on 16 vCPUs, summing to 1.9 min.", "Our DFT code, r²SCAN+rVV10 single point with density of states (12 atoms, 60 k-points, 480-point k-mesh for the density of states, spin-polarised): 24 s on 16 vCPUs (Intel Xeon).", "Our DFT code, r²SCAN+rVV10+SOC single point with density of states (12 atoms, 60 k-points, 480-point k-mesh for the density of states): 54 s on 16 vCPUs (Intel Xeon).", "Together these used 3.8 vCPU-hours."]}}